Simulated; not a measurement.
{"formula": "GaSe", "space_group": "C2/m", "property": "point defect", "of": {"defect": "Sb on Se's site", "site": ["Se", "4i", 0.3438, 0, 0.3202]}, "method": {"name": "DD-RSH-CAM supercell at one k-point, with the atoms held where r²SCAN+rVV10 left them after a search in PBEsol, and corrected for its size", "program": "VASP 6.6.1, with our DFT code for the band gap and the permittivities, and pydefect 0.10.1 for the correction", "known_error": "Four deep acceptors' levels were 0.4 to 1.2 eV deeper than measured."}, "notes": ["Only the nearest neighbours are listed, so longer bonds may be left out.", "The remaining notes are on the crystal's structure and ground state.", "The gap in r²SCAN+rVV10 is typically 20 to 30% too narrow, by our tests."], "caution": "Some of these results are doubtful; see the notes after them.", "structure": {"cell": {"a": 16.601, "b": 3.757, "c": 9.818, "beta": 104.74}, "sites": [["Ga", "4i", 0.0665, 0, 0.0876], ["Ga", "4i", 0.2539, 0, 0.699], ["Ga", "4i", 0.3623, 0, 0.5754], ["Se", "4i", 0.0441, 0, 0.3296], ["Se", "4i", 0.3438, 0, 0.3202], ["Se", "4i", 0.3423, 0, 0.9418]], "relaxed_in": "r²SCAN+rVV10", "starting_structure": "a calculated one from the Alexandria database"}, "values": {"host_band_gap_eV": 2.52, "stable_charges": [1, 0, -1], "transition_levels": [{"charges": "+1/0", "above_valence_band_eV": 0.27, "below_conduction_band_eV": 2.25}, {"charges": "0/-1", "above_valence_band_eV": 0.74, "below_conduction_band_eV": 1.77}]}, "ground_state": {"method": "r²SCAN+rVV10", "program": "our DFT code", "energy_above_hull_meV_per_atom": 17, "magnetic_order": "none"}, "notes_on_the_results": {"notes": ["Charges from +1 to −1 were calculated, in a supercell of 48 atoms whose images lie 10.0 Å apart. There, at one mean-value k-point, away from Γ, VASP relaxed eleven defect structures with PBEsol, and then, with r²SCAN+rVV10, the best at each charge that the defect held. A relaxation stops, often at its first step in the second functional, once it is predicted to gain under 4 meV more in the first or 8 meV in the second, and that gain is counted. One that runs out of steps may have up to 50 meV left. The size correction (after Kumagai and Oba) uses a static permittivity of 6.2 to 11.2 by axis. Of three sites it is on the one that is lowest at a charge of −1, by 0.08 and 0.12 eV in PBEsol. Its other charges were started only there, and on another site its levels may differ.", "VASP then ran DD-RSH-CAM on three of the defect's structures and on the perfect cell, with the atoms held. Those are the states that were stable in r²SCAN or might become so, and the hybrid hasn't tested any other charge. The valence-band top is the perfect cell's highest level, moved by r²SCAN's step from its k-point to the true top, and the gap of 2.5 eV is DD-RSH-CAM's by our DFT code. DD-RSH-CAM's share of exact exchange falls from 100% at short range to 14% at long range, which is the inverse of the crystal's electronic permittivity, and is half way between at 0.4 Å.", "As the Fermi level rises through the gap, the defect's charge goes from +1 to 0, then −1. (+1/0) lies 0.27 eV above the valence-band top and 2.25 eV below the conduction-band bottom. (0/−1) lies 0.74 eV above the valence-band top and 1.77 eV below the conduction-band bottom.", "Counting from the valence-band top, the study from r²SCAN+rVV10's energies, in HSE06's gap of 2.2 eV, has (+1/0) at 0.09 eV; (0/−1) at 0.54 eV. That puts (+1/0) 2.06 eV and (0/−1) 1.62 eV below HSE06's conduction-band bottom. Not all of that study's levels are settled.", "At a charge of −1, it has 3 Ga at 2.60 Å, where Se had 3 Ga at 2.45 Å, and lies 0.5 Å off the site. At a charge of 0, with one unpaired electron and 40% of the atoms' spin on one Sb, it has 3 Ga at 2.59 Å, where Se had 3 Ga at 2.45 Å. At a charge of +1, it has 3 Ga at 2.56 Å, where Se had 3 Ga at 2.45 Å.", "The remaining notes are on the crystal's structure and ground state.", "The crystal lies 17 meV per atom above another structure of this formula, a measured one (COD 2105478) in space group P-6m2."]}, "run_times": {"this_property": ["Our DFT code, r²SCAN DFPT permittivity and Born charges with their ground state (12 atoms, 60 k-points, further k-points of its own for the field's response): 51 s on 16 vCPUs (AMD EPYC).", "Our DFT code, RPA@r²SCAN dielectric matrix at one q-point with its ground state (12 atoms, 3 k-points, 1,235 empty bands, 150 eV screening cutoff): 38 s on 16 vCPUs (Intel Xeon).", "Our DFT code, DD-RSH-CAM single point (12 atoms, 36 k-points): 1.7 min on 16 vCPUs (Intel Xeon).", "Our DFT code, DD-RSH-CAM's screened stand-in single point with band energies (12 atoms, 36 k-points, bands at 3 k-points): 2.3 min on 16 vCPUs (Intel Xeon).", "Our DFT code, r²SCAN single point, 2 runs (12 atoms): 20 s (36 k-points) and 36 s (144 k-points) on 4 vCPUs (AMD EPYC).", "Our DFT code, r²SCAN single point with band energies (12 atoms, 36 k-points, bands at 61 k-points): 8 s on 16 vCPUs (AMD EPYC).", "Our DFT code, r²SCAN single point with band energies (12 atoms, 36 k-points, bands at 5 k-points): 16 s on 4 vCPUs (AMD EPYC).", "Our DFT code, HSE06 single point with band energies (12 atoms, 36 k-points, bands at 3 k-points): 1.9 min on 16 vCPUs (Intel Xeon).", "Our DFT code, r²SCAN single point with band energies (12 atoms, 60 k-points, bands at 4 k-points): 12 s on 4 vCPUs (Intel Xeon).", "Our DFT code, r²SCAN DFPT Γ-point phonons, permittivity and Born charges with their ground state (12 atoms, 60 k-points, further k-points of its own for the field's response): 95 s on 16 vCPUs (Intel Xeon).", "pydefect, finite-size charge corrections, 12 runs: 2 to 3 s each on 4 vCPUs (Intel Xeon), summing to 26 s.", "Its runs, timed or not, include those on the perfect crystal, and the semilocal search for the defect's structures."]}}